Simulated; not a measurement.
{"formula": "CaFe3Si2", "space_group": "P6/mmm", "property": "orbital make-up of the electronic states", "method": {"name": "r²SCAN, with Löwdin's projections of the states", "program": "our DFT code", "known_error": "In our tests on 61 crystals, our DFT code and VASP agreed within 0.05 eV on a centre and 1 point on a share nine times in ten, but another choice of orbitals often changes a share by 10 to 60% of itself, and typically moves a centre by 0.1 eV, or by 0.3 for an early metal's d and 0.7 for a metal's p."}, "notes": ["Our DFT code projects the states on free atoms' orbitals, made orthogonal by Löwdin's method, and our own script averages over energy, so counts and shares are approximate.", "A shell's centre is the mean energy of the middle 80% of its filled states, over all its element's atoms, and its marks are the means around their 10% and 90% points. Its count includes its share of the bonds, so a formally empty shell has one too.", "Energies are from the Fermi level, and states are counted down to −12 eV, or −17 for Si 3p. A shell may have gaps between its marks, so its centre is a mean and needn't be a level. Weight in a distant band can pull a mark far out, and the centre too.", "Densities of states are of both spins, and are converged to about 5%, except beside narrow peaks and in dips. Those at the Fermi level are averaged over about 0.1 eV, so beside a steep edge they take in its tail.", "The rest of the states lies in shells that aren't named, such as most elements' outer s, or in no orbital, as between the atoms. Most metals' empty p shells aren't projected on, so their neighbours' counts and shares take in part of that weight.", "The empty d shell of Ca is projected on for the shares, and not for the counts.", "The d shell of Ca is wide enough to take in part of the neighbours' states, so its weight at the Fermi level can be too high.", "The remaining notes are on the crystal's structure and ground state.", "r²SCAN puts the magnetic metals Cr, Fe and Co too low in energy beside many of their compounds, so one that has been made can seem unstable, most of all where that element is among its competing phases.", "r²SCAN can give a metal moments that are too large, or that the real one lacks, and can choose the wrong order."], "values": {"filled_shells": {"Fe 3d": {"electrons_per_atom": 6.9, "centre_eV": -2.44, "lower_mark_eV": -4.4, "upper_mark_eV": -0.7}, "Si 3p": {"electrons_per_atom": 3.3, "centre_eV": -3.63, "lower_mark_eV": -6.6, "upper_mark_eV": -0.9}}, "states_at_the_fermi_level_per_eV_per_atom": 0.64, "mean_states_per_eV_per_atom_in_ranges_from_the_fermi_level": {"−1.5 to 0 eV": 0.77, "−0.3 to 0 eV": 0.6, "0 to 0.3 eV": 0.45, "0 to 1.5 eV": 0.64}, "shares_at_the_fermi_level_percent": {"Fe 3d": 64, "Ca 3d": 11, "Si 3p": 8, "the rest": 17}, "states_at_the_fermi_level_per_eV_per_atom_of_its_element": {"Ca 3d": 0.41, "Fe 3d": 0.82, "Si 3p": 0.16}}, "structure": {"cell": {"a": 5.15, "c": 3.812}, "sites": [["Ca", "1a", 0, 0, 0], ["Fe", "3g", 0.5, 0, 0.5], ["Si", "2c", "1/3", "2/3", 0]], "relaxed_in": "r²SCAN", "starting_structure": "a calculated one from the Alexandria database"}, "ground_state": {"method": "r²SCAN", "program": "our DFT code", "energy_above_hull_meV_per_atom": 96, "magnetic_order": "antiferromagnetic"}, "notes_on_the_results": {"notes": ["Within 1.5 eV of the Fermi level the density of states, per eV and atom and averaged over about 0.1 eV, is highest (1.33) at +1.40 eV. Within 1.5 eV of the Fermi level it is lowest (0.20) at +0.35 eV.", "The remaining notes are on the crystal's structure and ground state.", "Another structure of this formula, one from Alexandria in space group P6_3/mmc, lies 80 meV per atom below the crystal."]}, "run_times": {"this_property": ["Our DFT code, r²SCAN single point with density of states, 2 runs (12 atoms, 320 k-points, 2,025-point k-mesh for the density of states, spin-polarised): 21 to 32 s each on 16 vCPUs (Intel Xeon).", "Of these, the runs added for the analysis of the shells (methods run: r²SCAN) used 8.5 vCPU-minutes.", "Of these, the runs added for the analysis of the Fermi level (methods run: r²SCAN) used 5.6 vCPU-minutes.", "A calculation may also rest on runs that weren't added for it."]}}